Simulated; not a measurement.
{"formula": "C13H11CuNO4", "space_group": "Cc", "property": "band gap", "method": {"name": "HSE06, without phonons or spin–orbit coupling", "program": "dft", "known_error": "In our tests on nine magnetic oxides of copper, HSE06's gap was always wider than the measured one, by 1.4 eV on average."}, "notes": ["The least direct gap is taken within one spin.", "Excitations within a partly filled d shell can absorb light far below this gap.", "The remaining notes are on the crystal's structure and ground state.", "r²SCAN binds monovalent Cu in oxides too weakly against divalent Cu and the metal, by about 0.1 eV for each Cu atom in our test against measurement. So it makes Cu₂O unstable against CuO and Cu, though the real one is stable.", "r²SCAN+rVV10 can choose the wrong magnetic order, or give one to a crystal that really has none."], "caution": "The crystal's structure or ground state is in some doubt; see the notes after the results.", "structure": {"cell": {"a": 6.929, "b": 28.606, "c": 5.687, "beta": 101.71}, "sites": [["N", "4a", -0.0037, 0.0837, 0.0189], ["H", "4a", 0.0577, 0.4073, 0.0952], ["H", "4a", 0.0735, 0.4783, 0.848], ["H", "4a", 0.2548, 0.2091, 0.0646], ["H", "4a", 0.1989, 0.2628, 0.7545], ["H", "4a", 0.2208, 0.4457, 0.527], ["H", "4a", 0.2763, 0.3167, 0.09], ["H", "4a", 0.2755, 0.3947, 0.7036], ["H", "4a", 0.3334, 0.3659, 0.3201], ["H", "4a", 0.4277, 0.0214, 0.8034], ["H", "4a", 0.4351, 0.2481, 0.4899], ["H", "4a", 0.472, 0.1521, 0.2732], ["Cu", "4a", 0.2202, 0.0461, 0.1293], ["C", "4a", 0.0621, 0.1622, 0.5223], ["C", "4a", 0.1124, 0.1274, 0.7089], ["C", "4a", 0.1488, 0.2037, 0.1786], ["C", "4a", 0.1958, 0.1711, 0.3666], ["C", "4a", 0.295, 0.1036, 0.7362], ["C", "4a", 0.3391, 0.2812, 0.7877], ["C", "4a", 0.3392, 0.4266, 0.6447], ["C", "4a", 0.375, 0.1457, 0.3978], ["C", "4a", 0.3834, 0.3122, 0.9771], ["C", "4a", 0.4236, 0.1133, 0.5751], ["C", "4a", 0.4136, 0.4577, 0.8607], ["C", "4a", 0.4724, 0.2727, 0.6368], ["C", "4a", 0.4732, 0.3847, 0.3537], ["O", "4a", 0.0905, 0.0269, 0.388], ["O", "4a", 0.3003, 0.4667, 0.9981], ["O", "4a", 0.3559, 0.0722, 0.8991], ["O", "4a", 0.4568, 0.0088, 0.2356]], "relaxed_in": "r²SCAN+rVV10", "starting_structure": "a measured one from the Crystallography Open Database"}, "values": {"band_gap_eV": 3.09, "gap_type": "between opposite spins", "valence_top_at": "Γ", "conduction_bottom_at": "Γ", "least_direct_gap_eV": 3.11, "least_direct_gap_at": "Γ", "sizes_of_the_largest_moments_within_atomic_spheres_μB": {"Cu": 0.73}}, "ground_state": {"method": "r²SCAN+rVV10", "program": "dft", "energy_above_hull_meV_per_atom": 192, "band_gap_eV": 1.9, "magnetic_order": "ferromagnetic", "kind_of_order_is_decided_in_this_method": false}, "notes_on_the_results": {"notes": ["The valence top is in the minority spin, and the conduction bottom in the other.", "The remaining notes are on the crystal's structure and ground state.", "Its volume ends 6% smaller than in the measured structure from which it began. The calculation leaves out thermal and zero-point expansion.", "The magnetic order is undecided, since the lowest states are too close to rank with confidence."]}, "run_times": {"this_property": ["HSE06 single point with band energies (60 atoms, 15 k-points, bands at 5 k-points, spin-polarised): 1.9 min on 16 vCPUs (AMD EPYC)."]}}